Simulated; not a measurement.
{"formula": "BiAl(PO4)2", "space_group": "C2/m", "property": "spin–orbit splittings at the band edges", "method": {"name": "r²SCAN with spin–orbit coupling", "program": "dft", "known_error": "In our tests on 11 semiconductors with no atom heavier than tellurium, r²SCAN's split-off energies were typically 5% under the measured ones (in Carrier and Wei, arXiv:cond-mat/0403409), while its gaps are usually too narrow, and its spin splittings have had only one test against measurement (Sakano et al., arXiv:1205.3005)."}, "notes": ["The bands, and so the gap, were made self-consistent with spin–orbit coupling, with no atom moved.", "The crystal has an inversion, which with time reversal keeps every level twofold, so no band's spins are split.", "Coordinates of k are in the reciprocal axes of the conventional cell.", "The remaining notes are on the crystal's structure and ground state.", "With spin–orbit coupling a gap in r²SCAN is usually too narrow, so it needn't be nearer the real one than the gap without."], "values": {"r²SCAN_gap_without_the_coupling_eV": 4.22, "r²SCAN_gap_with_the_coupling_eV": 3.43, "valence_top_at": "near k = (0.11, 0, 0.39)", "conduction_bottom_at": "Γ", "valence_spin_splitting_meV": 0, "valence_spin_splitting_coefficient_α_eV_Å": 0, "conduction_spin_splitting_meV": 0, "conduction_spin_splitting_coefficient_α_eV_Å": 0}, "structure": {"cell": {"a": 7.886, "b": 5.163, "c": 6.901, "beta": 92.34}, "sites": [["Bi", "2a", 0, 0, 0], ["Al", "2c", 0, 0, 0.5], ["P", "4i", 0.3592, 0, 0.7198], ["O", "4i", 0.2253, 0, 0.5594], ["O", "4i", 0.2951, 0, 0.9269], ["O", "8j", 0.0282, 0.2534, 0.2973]], "relaxed_in": "r²SCAN", "starting_structure": "a calculated one from the Alexandria database"}, "ground_state": {"method": "r²SCAN", "program": "dft", "energy_above_hull_meV_per_atom": 24, "magnetic_order": "none"}, "notes_on_the_results": {"notes": ["Without the coupling, the conduction edge at the zone-boundary point k = (0.5, 0.5, 0) has three levels within 2.65 eV. With it, the second pair of levels there lies 2.26 eV higher than the first, and the third 3.72 eV higher. The closest fit to one threefold level has a split-off energy of 2.27 eV. That doesn't count as a value, since levels so far apart may be unrelated, and fit by chance.", "Without the coupling, the valence edge isn't a threefold level that lies clear of the other bands, so it gets no split-off energy.", "The remaining notes are on the crystal's structure and ground state.", "Without spin–orbit coupling, a wide gap in r²SCAN of an oxide of Bi is typically within about 10% of the measured edge of absorption."]}, "run_times": {"this_property": ["r²SCAN+SOC single point with band energies (12 atoms, 75 k-points, with a search for the band edges over many further k-points): 6 s on 16 vCPUs (AMD EPYC)."]}}